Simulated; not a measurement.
{"formula": "Ra2LuIrO6", "space_group": "Fm-3m", "property": "optical response and colour of a metal", "method": {"name": "r²SCAN", "program": "dft", "known_error": "In our tests on 21 metals, its reflectance near 633 nm missed the measured one by 4 percentage points in the median, but by 19 to 28 in copper, TiN and AuAl₂, and in an earlier test by 38 in VN."}, "notes": ["The spectrum is that of independent particles, without local fields or spin–orbit coupling. The free electrons' damping isn't calculated, but taken as 0.1 eV. The transitions between bands are smeared by 0.1 eV, and their lifetimes, which would smooth peaks and dips, are left out.", "A reflectance is a flat surface's at normal incidence, and the colour is that of its mirror reflection in daylight. They and ε are means over polarisations. The film is free-standing and has that mean ε, and the sunlight is AM1.5G. The sphere is far smaller than the wavelength, and a value for a range is a mean over photon energy. The dip is the lowest clear local minimum from 390 to 750 nm, and its place is only rough.", "These are the figures of the magnetic order that is given, and can change much with that order. The plasma energy and colour can be far off if the moments are false.", "The lowest plasmon is taken as the first energy at which ε₁ rises through zero with an ε₂ under 2, or under 5 if that zero is sharp. The strongest peak of energy loss can lie far higher.", "The remaining notes are on the crystal's structure and ground state.", "Nearly all the compounds of Ra from which the hull is built are copies of like elements' compounds, so a missing competing phase is likelier than usual.", "Without a U, r²SCAN can turn an insulating oxide or halide with moments into a metal.", "The magnetic orders were compared without spin–orbit coupling, which is strong on Ir, and can change which is lowest.", "r²SCAN can give a metal moments that are too large, or that the real one lacks, and can choose the wrong order."], "caution": "The crystal's structure or ground state is in some doubt; see the notes after the results.", "structure": {"cell": {"a": 8.374}, "sites": [["Ra", "8c", 0.25, 0.25, 0.25], ["Lu", "4a", 0, 0, 0], ["Ir", "4b", 0.5, 0.5, 0.5], ["O", "24e", 0.2629, 0, 0]], "relaxed_in": "r²SCAN", "starting_structure": "a guess, made by putting other elements into another crystal's structure, with its cell estimated from like compounds, by learned potentials and a fit to DFT's volumes"}, "values": {"unscreened_plasma_energy_of_free_electrons_eV": 1.59, "lowest_plasmon_eV": 0.93, "interband_onset_eV": null, "width_of_clear_window_above_plasmon_eV": 0.94, "reflectance_percent": {"450 nm": 19, "550 nm": 21, "633 nm": 19, "650 nm": 19}, "permittivity_at_633_nm": {"ε1": 6.3, "ε2": 1.5}, "dip_in_reflectance": {"wavelength_nm": 420, "reflectance_percent": 8}, "interband_ε2": {"0.5 eV": 3.0, "0.75 eV": 0.4, "1 eV": 0.06, "1.25 eV": 0.0, "1.5 eV": 0.0, "2 eV": 1.7, "3 eV": 1.3, "5 eV": 1.3}, "colour_CIELAB": {"L*": 54, "a*": -12, "b*": 3, "C*": 12}, "sunlight_absorbed_by_an_opaque_piece_percent": 78, "daylight_through_a_10_nm_film_percent": 71, "absorption_of_a_small_sphere_in_water_um2_per_um3": {"400 to 700 nm": 11, "700 to 1350 nm": 0.73}, "mean_interband_ε2_from_800_to_2500_nm": 0.36}, "ground_state": {"method": "r²SCAN", "program": "dft", "energy_above_hull_meV_per_atom": 0, "magnetic_order": "ferromagnetic"}, "notes_on_the_results": {"notes": ["With the transitions between bands, the lowest plasmon lies at 0.93 eV, where the mean ε₁ rises through zero and ε₂, with the free electrons' part, is 0.42.", "Up to 8 eV, the mean ε₂ of the transitions between bands has local peaks of 7.3 at 2.6 eV, 5.1 at 5.7 eV and 8.5 at 7.5 eV. It is already over 1 at 0.3 eV, the lowest energy that is looked at, so no onset is given. But it falls under 1 higher up. Counting only energies below 5 eV, it stays there longest from 3.49 eV, and that stretch ends at 4.93 eV. It stays under 1 from the plasmon up to 1.88 eV, which is a clear window of 0.94 eV.", "Between 0.5 and 5 eV, a small sphere of it in water absorbs with its most prominent peak at 0.75 eV, where its cross-section for each volume is 80 μm² per μm³ and ε is −3.4 + 0.99i. The sphere's plasmon needs ε₁ near −3.5 and a small ε₂.", "The remaining notes are on the crystal's structure and ground state.", "The Ir ions lie on a symmetry axis and, by a rough count from the net moment, may have their d level partly filled. Uniform strains that split it led to no clearly lower state, but no run started from a Jahn–Teller distortion that alternates from ion to ion. So r²SCAN could have missed a gap that needs such a distortion, or an order of the orbitals or charges.", "By the formula's charges, its Ir has four 5d electrons, and in an octahedron spin–orbit coupling usually leaves such an ion with no moment (J = 0). So the real crystal may well have no moments on Ir, and no order of them. In our tests K₂OsBr₆ and Ba₂YIrO₆ kept their moments even with the coupling, though both are really non-magnetic (Warzanowski et al., doi:10.1103/PhysRevB.108.125120, 2023; and Hammerath et al., arXiv:1707.06027, 2017)."]}, "run_times": {"this_property": ["r²SCAN single point with independent-particle optics (10 atoms, 1,024 k-points, 66 empty bands, k·p interpolation between the k-points, spin-polarised): 6.6 min on 16 vCPUs (Intel Xeon)."]}}